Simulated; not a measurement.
{"formula": "AgZnGaS3", "space_group": "Cm", "property": "Raman spectrum", "method": {"name": "harmonic modes at Γ, from force constants, Born charges and Raman tensors by perturbation theory in r²SCAN, with Placzek's formula for a powder's areas at 532 nm and 300 K, off resonance", "program": "The DFT code, with our own scripts for the modes, their symmetries and their areas", "known_error": "In our tests on 40 insulators, half of 110 measured Raman lines were met within 1.4%, and nine in ten within 7%; the line of largest area was the one that is measured strongest in 8 of 10 crystals (whose spectra we took from memory), and no efficiency was set against a measured one."}, "notes": ["Strongest means of largest area. Widths aren't calculated, and a narrow line may stand taller.", "Only a few kinds of bond are examined in naming a mode's motion, so it may also stretch others.", "Stability away from Γ wasn't calculated.", "The remaining notes are on the crystal's structure and ground state.", "r²SCAN puts Cu's and Ag's filled d levels too high, so such a compound's gap is typically 0.6 to 1.1 eV too narrow, and can close."], "caution": "Some of these results are doubtful; see the notes after them.", "structure": {"cell": {"a": 12.933, "b": 3.798, "c": 5.666, "beta": 115.86}, "sites": [["Ag", "2a", 0, 0, 0], ["Zn", "2a", 0.3326, 0, 0.3155], ["Ga", "2a", 0.6638, 0, 0.6643], ["S", "2a", 0.1777, 0, 0.4378], ["S", "2a", 0.4986, 0, 0.6981], ["S", "2a", 0.8182, 0, 0.0662]], "relaxed_in": "r²SCAN", "starting_structure": "a calculated one, made by putting other elements into a structure from the Materials Project or the Crystallography Open Database and relaxing it with the learned potential PET-OMat"}, "values": {"lines_allowed_by_symmetry": 15, "strongest_line_cm-1": 240, "strongest_line_percent_of_area": 25, "strongest_line_efficiency_1e-9_per_cm_per_sr": 590, "total_efficiency_1e-9_per_cm_per_sr": 2300, "lines": [{"frequency_cm-1": 45, "symmetry": "A″", "area_percent_of_strongest": null, "kinetic_energy_and_motion": "Ag 56%, Zn 18%"}, {"frequency_cm-1": 77, "symmetry": "A′", "area_percent_of_strongest": 19, "kinetic_energy_and_motion": "Ag 58%, Zn 18%"}, {"frequency_cm-1": 90, "symmetry": "A″", "area_percent_of_strongest": 3, "kinetic_energy_and_motion": "Ga 44%, Zn 38%, S 18%"}, {"frequency_cm-1": 91, "symmetry": "A′", "area_percent_of_strongest": 3, "kinetic_energy_and_motion": "Ag 49%, Zn 25%, Ga 16%"}, {"frequency_cm-1": 159, "symmetry": "A′", "area_percent_of_strongest": 13, "kinetic_energy_and_motion": "Zn 42%, Ga 26%, S 17%"}, {"frequency_cm-1": 176, "symmetry": "A′", "area_percent_of_strongest": 18, "kinetic_energy_and_motion": "Zn 43%, Ga 29%, S 20%"}, {"frequency_cm-1": 191, "symmetry": "A″", "area_percent_of_strongest": 57, "kinetic_energy_and_motion": "S 85%"}, {"frequency_cm-1": 240, "symmetry": "A′", "area_percent_of_strongest": 100, "kinetic_energy_and_motion": "S 94%"}, {"frequency_cm-1": 254, "symmetry": "A′", "area_percent_of_strongest": 32, "kinetic_energy_and_motion": "S 69%, Ga 17%"}, {"frequency_cm-1": 284, "symmetry": "A″", "area_percent_of_strongest": 6, "kinetic_energy_and_motion": "S 72%, Ga 18%; stretches Ga–S"}, {"frequency_cm-1": 300, "symmetry": "A′", "area_percent_of_strongest": 23, "kinetic_energy_and_motion": "S 68%, Zn 18%; stretches Zn–S"}, {"frequency_cm-1": 303, "symmetry": "A″", "area_percent_of_strongest": 9, "kinetic_energy_and_motion": "S 82%; stretches Zn–S"}, {"frequency_cm-1": 326, "symmetry": "A′", "area_percent_of_strongest": 55, "kinetic_energy_and_motion": "S 91%; stretches Zn–S and Ga–S"}, {"frequency_cm-1": 359, "symmetry": "A′", "area_percent_of_strongest": 21, "kinetic_energy_and_motion": "S 85%; stretches Ga–S"}, {"frequency_cm-1": 386, "symmetry": "A′", "area_percent_of_strongest": 36, "kinetic_energy_and_motion": "S 80%, Ga 18%; stretches Ga–S"}], "optical_modes_by_where_symmetry_allows_them": {"Raman and infrared": "10A′ + 5A″"}, "mean_electronic_permittivity": 6.04}, "ground_state": {"method": "r²SCAN", "program": "dft", "energy_above_hull_meV_per_atom": 22, "magnetic_order": "none"}, "notes_on_the_results": {"notes": ["Its lines under 50 cm⁻¹ aren't counted among the strongest, in the shares or in the efficiencies. They lie close to the laser's own line, and their areas go nearly as the inverse square of an unsure frequency. As calculated, and in percent of the strongest line above 50 cm⁻¹, the area is 27 at 45 cm⁻¹.", "In the vibration at 240 cm⁻¹, with the largest move of an atom taken as 0.1 Å, the first-order changes of length include 0.00 to +0.03 Å for Ga–S (2.23 to 2.34 Å long, and changing most at 2.34), +0.01 to +0.04 Å for Zn–S (2.29 to 2.39 Å long, and changing most at 2.33) and −0.11 to −0.01 Å for Ag–S (2.54 to 2.55 Å long).", "With a least direct gap of only 1.32 eV in r²SCAN, the Raman strengths are rough, and in our test a gap of 1.2 eV gave ZnO the wrong strongest line. They grow fast as a gap narrows, so any error in the gap shows in them, and a laser of 2.33 eV that is near the real gap, or above it, gives other strengths, by resonance.", "Polar modes are given at their transverse frequencies, with only the Raman area that is scattered within about 15 cm⁻¹ of those. Their longitudinal and oblique waves scatter at other frequencies, up to 410 cm⁻¹, and are left out of the lines, the total and the shares."]}, "run_times": {"this_property": ["r²SCAN DFPT Γ-point phonons, permittivity and Born charges with their ground state (6 atoms, 200 k-points, 1,372-point k-mesh for the density and further k-points of its own for the field's response): 49 s on 16 vCPUs (AMD EPYC).", "r²SCAN DFPT Raman tensors and χ⁽²⁾ with their ground state (6 atoms, 144 k-points, 2,250-point k-mesh for the density and further k-points of its own for the field's response): 9.8 min on 16 vCPUs (AMD EPYC).", "Together these used 2.8 vCPU-hours."]}}